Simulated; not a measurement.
{"material": "amorphous SiO₂/largely crystalline HfO₂ with an oxide layer of 75% Ti and 25% Sr", "family": "dipole layers between amorphous silica and largely crystalline hafnia", "design": {"dopant": "Ti", "codopant": "Sr", "share": 25}, "added_cations_1e14_per_cm2": {"Sr": 1.81, "Ti": 5.44}, "method": "Learned potentials made this structure. NEP89 quenched the two films, and PET-MAD relaxed them, and then, with every mass set to 25 u, melted the middle of the stack at 5000 K, held it at 3200 K for 4.5 ps, cooled it to 1400 K in 9 ps and then to 100 K, and relaxed it. r²SCAN at 500 eV (PAW, Γ point, dipole correction) then relaxed it for up to 12 steps, towards 0.12 eV/Å. Atoms tagged 0 stayed where the potentials put them, and those tagged 2 moved as one body. The undoped stacks' and crystalline oxides' values were calculated beforehand in the DFT code, with the same PAW files. A threshold shift is the vacuum step of a blank, which is the same stack with a layer of HfO₂, less this stack's.", "check_against_measurements": "This method missed its check: for six elements, differences between mean shifts were 0.32 V off, where 0.25 was allowed and predicting no change gives 0.44. That supports a large change's direction, and not its size. The other quantities are unchecked. Measured with Sr alone, in other stacks: the most negative of five caps of unknown dose (Kirsch et al., Applied Physics Letters, 2008), whose shifts were 0.25 to 0.6 V in size (Sivasubramani et al., VLSI Symposium 2007). Measured with Ti alone, in other stacks: about +0.25 V for 1 nm of its oxide (Maeng et al., Applied Physics Letters 96, 082905, 2010).", "limits": "There is no silicon channel, gate metal or fixed charge, and the layer was put at the interface by hand. The potentials have no explicit long-range electrostatics. PET-MAD's energies favour large dipoles more than r²SCAN's do, so it probably exaggerates differences between layers. The slab's free faces can set its gap. The melt's height is fixed by an assumed volume for each oxide, which the added thickness mostly repeats.", "note": "This is one small glass. Its step scatters from glass to glass by 0.6 to 1.2 V, depending on the layer, so only the mean of many is a prediction. A state's shares are as the DFT code divides it among the atoms, and another division would give other shares.", "zero_of_the_shifts": "The blank only adds HfO₂ to HfO₂, which should shift nothing, yet its vacuum step lies 0.26 ± 0.05 V from that of the stack with no layer, for an unknown cause. So the zero of these shifts is unsure by about that much, and those from the blank were mostly more negative than the measured ones.", "threshold_shift_of_all_cells_V": {"mean": -0.443, "standard_error": 0.079, "cells": 128, "mean_from_the_stack_with_no_layer": -0.178}, "r2SCAN": {"vacuum_step_hafnia_less_silica_eV": -2.192, "slab_gap_eV": 2.228, "highest_filled_state_shares": {"Si": 0.04, "O": 0.94, "Hf": 0.0, "Sr": 0.02, "Ti": 0.0}, "lowest_empty_state_shares": {"Si": 0.0, "O": 0.2, "Hf": 0.04, "Sr": 0.0, "Ti": 0.76}, "threshold_shift_V": 0.326, "largest_force_left_eV_per_angstrom": 0.03, "dopants": {"Sr": {"effective_coordination_number": 5.56, "oxygen_bond_angstrom": 2.579, "share_of_its_oxygens_on_Si": 0.77, "share_of_its_oxygens_on_Hf": 0.31}, "Ti": {"effective_coordination_number": 4.71, "oxygen_bond_angstrom": 1.894, "share_of_its_oxygens_on_Si": 0.41, "share_of_its_oxygens_on_Hf": 0.59}}, "Si_O_Si_bridges": 39, "oxygens_on_one_Si": 18, "O_O_bonds": 0}, "structure_from_the_learned_potentials": {"cell_angstrom": [10.5, 10.5, 29.0], "elements": "Si O O O O Si O Si O O O O O O O O Si O O O O Si Si O Si Si Si Si O O O O O O O O O Si O O O Si Si O O O Si O Si Si Si Si O O Si O O O O O O O Si Si O O Si Si O Si O O O O O O O Hf O O O O O O Hf Hf Hf Hf Hf Hf Hf O O Hf Hf Hf Hf Hf Hf Hf Hf Hf Hf O O O O O Hf O O O Hf O O Hf O O O O O O O O O O O O O Hf O O Hf O O O O O Hf O O O O O Sr Ti O Sr O O Ti O O O O O Ti Ti O O O Ti O Ti O O", "tags": "0000011001100101111111111000100010000001101111100111010010010100111111102211121211121211122221211111122122122111212211122212221222112222111221121111111111111111111111", "positions_angstrom": [[9.438, 1.567, 7.423], [3.667, 6.087, 7.582], [10.252, 8.343, 5.802], [7.912, 2.169, 7.576], [0.241, 3.894, 8.704], [10.349, 7.85, 12.482], [9.15, 2.283, 16.034], [0.986, 3.529, 7.33], [6.335, 0.138, 7.337], [7.046, 5.769, 11.723], [4.71, 1.634, 11.607], [3.45, 8.221, 9.105], [4.907, 9.695, 5.445], [1.055, 1.712, 11.078], [9.073, 8.654, 8.302], [1.299, 5.228, 10.465], [2.525, 4.59, 11.373], [10.34, 2.059, 13.477], [10.12, 7.846, 10.869], [5.777, 10.155, 12.877], [2.481, 1.236, 13.286], [6.368, 6.974, 10.813], [1.239, 2.085, 12.64], [1.762, 3.65, 12.507], [10.3, 4.996, 9.781], [6.342, 1.71, 7.692], [2.511, 9.424, 8.515], [1.383, 8.343, 6.006], [1.069, 8.836, 12.945], [2.467, 2.821, 7.453], [5.47, 8.047, 7.386], [5.261, 2.635, 6.876], [6.534, 3.452, 11.026], [9.355, 0.16, 6.642], [1.267, 4.969, 6.656], [10.402, 2.577, 6.567], [9.43, 6.233, 9.042], [3.481, 10.419, 5.857], [10.253, 1.352, 8.817], [1.649, 10.19, 9.626], [5.432, 6.512, 9.557], [2.72, 5.62, 6.336], [7.041, 4.712, 16.677], [9.165, 4.352, 10.777], [5.663, 1.999, 9.184], [5.395, 7.704, 11.878], [2.117, 8.646, 14.175], [7.583, 8.795, 6.057], [6.082, 9.27, 6.522], [5.131, 2.746, 10.546], [5.226, 8.685, 13.187], [9.085, 7.718, 9.626], [2.229, 6.995, 5.572], [9.645, 10.432, 10.922], [9.071, 9.065, 6.713], [2.196, 9.582, 5.287], [2.582, 1.635, 16.484], [1.453, 8.596, 7.612], [3.56, 4.339, 5.669], [7.576, 7.863, 10.233], [3.37, 10.364, 7.497], [8.968, 8.437, 13.235], [4.518, 7.212, 8.394], [3.714, 2.834, 6.356], [0.234, 6.37, 12.98], [8.119, 3.625, 13.077], [1.88, 0.13, 16.638], [7.793, 4.28, 11.64], [3.026, 5.701, 12.454], [0.345, 0.592, 10.132], [3.831, 3.862, 10.598], [3.457, 1.497, 5.426], [0.335, 9.81, 21.686], [3.84, 2.036, 21.895], [7.41, 3.559, 17.902], [5.537, 4.618, 16.128], [3.434, 3.858, 17.93], [7.338, 0.564, 23.275], [5.629, 3.424, 19.945], [7.334, 9.81, 21.688], [3.985, 1.445, 18.747], [5.639, 5.982, 19.771], [2.61, 9.602, 17.704], [5.586, 6.971, 23.706], [7.365, 4.802, 19.629], [3.838, 0.562, 23.274], [9.124, 2.169, 17.989], [7.53, 10.007, 19.588], [3.797, 5.009, 19.554], [2.086, 8.401, 22.171], [9.087, 3.154, 22.191], [9.085, 4.528, 23.66], [2.088, 1.714, 23.71], [9.135, 7.366, 18.083], [5.587, 8.401, 22.171], [0.392, 9.995, 19.533], [3.979, 3.221, 15.942], [5.934, 0.049, 16.37], [0.297, 4.819, 19.562], [2.086, 2.255, 18.513], [3.856, 10.077, 19.504], [7.336, 5.82, 23.285], [3.836, 5.821, 23.285], [9.157, 8.672, 20.042], [9.086, 6.97, 23.706], [5.585, 9.775, 23.638], [7.376, 8.478, 18.256], [2.084, 4.528, 23.66], [5.588, 3.153, 22.192], [5.446, 8.552, 20.059], [3.92, 6.829, 18.132], [1.983, 0.72, 19.878], [0.336, 5.82, 23.284], [4.78, 2.72, 14.119], [3.835, 4.561, 21.706], [0.338, 0.564, 23.274], [8.783, 7.515, 16.086], [1.692, 9.803, 15.279], [0.388, 6.148, 17.944], [0.336, 4.562, 21.704], [5.586, 4.529, 23.659], [7.337, 4.562, 21.705], [2.135, 8.617, 19.979], [0.337, 2.039, 21.895], [9.09, 9.773, 23.639], [2.085, 6.97, 23.704], [7.561, 9.987, 15.298], [3.837, 7.284, 21.889], [0.336, 7.284, 21.887], [9.087, 8.4, 22.171], [7.139, 6.011, 17.742], [8.985, 3.419, 19.976], [2.089, 3.153, 22.191], [9.088, 1.713, 23.713], [7.336, 7.284, 21.888], [7.339, 2.038, 21.896], [9.258, 0.693, 19.5], [4.574, 0.227, 15.056], [1.948, 7.468, 18.273], [5.59, 1.713, 23.713], [2.088, 9.775, 23.639], [5.089, 9.352, 17.768], [2.061, 6.012, 19.754], [3.832, 9.809, 21.686], [5.175, 5.312, 13.661], [1.643, 5.524, 14.0], [0.324, 4.455, 14.802], [8.287, 0.576, 12.635], [0.618, 0.726, 17.624], [0.326, 3.325, 18.189], [7.934, 8.306, 14.766], [7.313, 0.889, 18.019], [2.097, 3.532, 20.101], [6.116, 7.825, 14.328], [0.214, 8.634, 18.023], [3.019, 4.652, 14.992], [9.385, 3.458, 14.615], [5.758, 1.985, 18.72], [8.13, 4.694, 15.538], [9.017, 5.968, 19.64], [5.482, 1.986, 16.836], [4.328, 1.13, 13.36], [5.792, 0.584, 19.97], [5.662, 7.539, 18.537], [1.97, 7.184, 14.89], [3.636, 8.722, 13.574]]}, "structure_after_r2SCAN": {"cell_angstrom": [10.5, 10.5, 29.0], "elements": "Si O O O O Si O Si O O O O O O O O Si O O O O Si Si O Si Si Si Si O O O O O O O O O Si O O O Si Si O O O Si O Si Si Si Si O O Si O O O O O O O Si Si O O Si Si O Si O O O O O O O Hf O O O O O O Hf Hf Hf Hf Hf Hf Hf O O Hf Hf Hf Hf Hf Hf Hf Hf Hf Hf O O O O O Hf O O O Hf O O Hf O O O O O O O O O O O O O Hf O O Hf O O O O O Hf O O O O O Sr Ti O Sr O O Ti O O O O O Ti Ti O O O Ti O Ti O O", "tags": "0000011001100101111111111000100010000001101111100111010010010100111111102211121211121211122221211111122122122111212211122212221222112222111221121111111111111111111111", "positions_angstrom": [[9.438, 1.567, 7.423], [3.667, 6.087, 7.582], [10.252, 8.343, 5.802], [7.912, 2.169, 7.576], [0.241, 3.894, 8.704], [10.472, 7.948, 12.353], [9.288, 2.414, 15.83], [0.986, 3.529, 7.33], [6.335, 0.138, 7.337], [7.082, 5.784, 11.665], [4.593, 1.686, 11.435], [3.45, 8.221, 9.105], [4.907, 9.695, 5.445], [1.183, 1.843, 10.954], [9.073, 8.654, 8.302], [1.319, 5.309, 10.391], [2.58, 4.722, 11.27], [10.442, 2.209, 13.326], [10.244, 7.916, 10.751], [5.856, 10.278, 12.686], [2.535, 1.344, 13.214], [6.424, 7.004, 10.76], [1.345, 2.212, 12.513], [1.88, 3.773, 12.43], [10.319, 5.015, 9.752], [6.342, 1.71, 7.692], [2.511, 9.424, 8.515], [1.383, 8.343, 6.006], [1.211, 8.901, 12.801], [2.467, 2.821, 7.453], [5.47, 8.047, 7.386], [5.261, 2.635, 6.876], [6.544, 3.455, 11.009], [9.355, 0.16, 6.642], [1.267, 4.969, 6.656], [10.402, 2.577, 6.567], [9.43, 6.233, 9.042], [3.481, 10.419, 5.857], [10.253, 1.352, 8.817], [1.686, 10.21, 9.632], [5.471, 6.522, 9.536], [2.72, 5.62, 6.336], [7.253, 4.881, 16.408], [9.199, 4.361, 10.762], [5.692, 2.031, 9.163], [5.471, 7.753, 11.83], [2.225, 8.75, 14.054], [7.583, 8.795, 6.057], [6.082, 9.27, 6.522], [5.127, 2.825, 10.464], [5.328, 8.822, 13.072], [9.132, 7.726, 9.598], [2.229, 6.995, 5.572], [9.783, 10.531, 11.011], [9.071, 9.065, 6.713], [2.196, 9.582, 5.287], [2.764, 1.826, 16.227], [1.453, 8.596, 7.612], [3.56, 4.339, 5.669], [7.646, 7.892, 10.248], [3.37, 10.364, 7.497], [9.078, 8.542, 13.049], [4.518, 7.212, 8.394], [3.714, 2.834, 6.356], [0.323, 6.477, 12.913], [8.155, 3.62, 13.015], [2.07, 0.322, 16.383], [7.811, 4.288, 11.592], [3.063, 5.866, 12.322], [0.424, 0.657, 10.123], [3.889, 3.997, 10.505], [3.457, 1.497, 5.426], [0.576, 9.985, 21.388], [4.081, 2.211, 21.596], [7.624, 3.739, 17.63], [5.768, 4.747, 15.828], [3.694, 4.009, 17.686], [7.58, 0.739, 22.977], [5.859, 3.607, 19.667], [7.575, 9.985, 21.39], [4.202, 1.584, 18.459], [5.869, 6.181, 19.531], [2.834, 9.794, 17.423], [5.827, 7.146, 23.408], [7.581, 4.987, 19.34], [4.079, 0.737, 22.976], [9.339, 2.336, 17.79], [7.737, 10.16, 19.3], [4.03, 5.202, 19.274], [2.328, 8.576, 21.873], [9.328, 3.329, 21.892], [9.326, 4.703, 23.362], [2.329, 1.889, 23.412], [9.39, 7.545, 17.804], [5.828, 8.576, 21.872], [0.633, 10.152, 19.242], [4.181, 3.378, 15.699], [6.141, 0.208, 16.119], [0.538, 5.006, 19.255], [2.312, 2.422, 18.267], [4.083, 10.23, 19.219], [7.577, 5.995, 22.987], [4.077, 5.996, 22.986], [9.396, 8.831, 19.741], [9.327, 7.145, 23.408], [5.826, 9.95, 23.339], [7.605, 8.635, 17.968], [2.326, 4.703, 23.361], [5.829, 3.328, 21.893], [5.71, 8.739, 19.776], [4.171, 6.984, 17.834], [2.207, 0.896, 19.623], [0.577, 5.995, 22.986], [4.88, 2.838, 13.871], [4.076, 4.736, 21.407], [0.579, 0.739, 22.976], [8.996, 7.695, 15.843], [1.782, 9.966, 15.071], [0.619, 6.315, 17.634], [0.577, 4.737, 21.406], [5.827, 4.704, 23.361], [7.578, 4.738, 21.406], [2.382, 8.782, 19.666], [0.578, 2.214, 21.597], [9.331, 9.948, 23.34], [2.326, 7.145, 23.406], [7.758, 10.192, 15.018], [4.078, 7.459, 21.591], [0.577, 7.459, 21.589], [9.328, 8.574, 21.873], [7.299, 6.18, 17.467], [9.201, 3.582, 19.687], [2.33, 3.328, 21.892], [9.329, 1.888, 23.414], [7.577, 7.458, 21.59], [7.58, 2.213, 21.598], [9.478, 0.841, 19.246], [4.706, 0.342, 14.894], [2.19, 7.63, 17.908], [5.831, 1.888, 23.415], [2.329, 9.95, 23.341], [5.313, 9.499, 17.505], [2.288, 6.199, 19.424], [4.073, 9.984, 21.388], [5.212, 5.546, 13.489], [1.747, 5.645, 13.907], [0.532, 4.531, 14.726], [8.356, 0.784, 12.604], [0.828, 0.9, 17.387], [0.555, 3.492, 17.923], [8.08, 8.465, 14.563], [7.525, 1.051, 17.764], [2.335, 3.727, 19.817], [6.235, 8.02, 14.237], [0.457, 8.801, 17.723], [3.206, 4.851, 14.84], [9.544, 3.585, 14.458], [5.966, 2.156, 18.448], [8.388, 4.917, 15.319], [9.245, 6.127, 19.331], [5.708, 2.148, 16.567], [4.376, 1.227, 13.196], [6.015, 0.765, 19.701], [5.903, 7.691, 18.249], [2.074, 7.337, 14.861], [3.748, 8.826, 13.474]]}, "run_times": ["melt and quench of 2 cells with the learned potential PET-MAD, 64 runs (166 atoms): 2,059 to 6,243 s each on 4 vCPUs (AMD EPYC, Intel Xeon).", "r²SCAN relaxation, 128 runs (166 atoms): 95 to 902 s each on 16 vCPUs (AMD EPYC, Intel Xeon).", "HSE06 single point, 4 runs (166 atoms): 474 to 616 s each on 16 vCPUs (AMD EPYC)."]}